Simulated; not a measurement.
{"formula": "ScCo2In", "space_group": "Pmma", "property": "altermagnetism and spin splitting", "method": {"name": "r²SCAN", "program": "dft", "known_error": "Its classing of a given order agreed with a second analysis for all 137 antiferromagnets in our tests, so it is as sure as the calculated order and structure."}, "notes": ["The remaining notes are on the crystal's structure and ground state.", "r²SCAN puts the magnetic metals Cr, Fe and Co too low in energy beside many of their compounds, so one that has been made can seem unstable, most of all where that element is among its competing phases.", "r²SCAN can give a metal moments that are too large, or that the real one lacks, and can choose the wrong order."], "caution": "The crystal's structure or ground state is in some doubt; see the notes after the results.", "values": {"is_altermagnet": false, "largest_spin_moment_within_a_sphere_μB": 1.9, "best_other_order_less_best_altermagnet_meV_per_magnetic_atom": -228}, "structure": {"cell": {"a": 4.816, "b": 3.943, "c": 6.977}, "sites": [["Sc", "2e", 0.25, 0, 0.2822], ["Co", "2b", 0, 0.5, 0], ["Co", "2e", 0.25, 0, 0.9117], ["In", "2f", 0.25, 0.5, 0.6364]], "relaxed_in": "r²SCAN", "starting_structure": "a calculated one from the Alexandria database"}, "ground_state": {"method": "r²SCAN", "program": "dft", "energy_above_hull_meV_per_atom": 4, "magnetic_order": "antiferromagnetic", "kind_of_order_is_decided_in_this_method": false}, "notes_on_the_results": {"notes": ["In the calculated order, spins are parallel out to 6.07 Å, and opposed in 1/3 of the Co2–Co2 pairs at 6.23 Å and in none of the Co1–Co2 pairs at 6.37 Å. An element's sites are numbered as they come in the structure. The real crystal's pattern can be another.", "It isn't an altermagnet, since a translation takes one spin's atoms to the other's, which makes the two spins' bands the same at every k-point. Of the orders that were searched, the best altermagnet lies 228 meV per Co higher. That compares the best order of each sort on the structure and k-points of the search's rougher runs, and so leaves out what each gains by relaxing.", "The remaining notes are on the crystal's structure and ground state.", "The magnetic order is undecided, since the lowest states are too close to rank with confidence."]}}